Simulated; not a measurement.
{"series": "A radical breaks one of a surface atom's bonds (the etchant: H; the surface: Si₀.₅Ge₀.₅(100)-(2×1), with one F on each dimer atom; the site: 2; the atom's end groups at first: F; the atom that the radical attacks: the reacting one; the kind of bond: one to the solid; the earlier steps' gas: F₂)", "what_changes": "the number of earlier steps on that atom, and where an atom has unlike bonds the one that breaks", "about": "These values are gathered from the members' own records, and the series may have further members that aren't given here. A pair of members is compared in the methods that have both. The methods disagree on it if two put it in opposite orders, each by more than any stated margin, and it's otherwise too close to tell if one is within that margin. Signs are counted likewise. A percentage is null where the mean size is within the margin. Agreement between methods doesn't show that they're right.", "quantities": [{"quantity": "the largest rise on the whole way from the reactants to the products, any desorption included, in eV", "methods_and_checks": [{"for": ["0, (*Ge)(*GeF)(*Si)SiF, bond to *GeF (a dimer bond)", "1, (*Ge)(*Si)SiF₂, bond to *Ge (a back bond)"], "about": "Plane-wave PAW DFT on slabs in the DFT code, with no zero-point terms. A learned potential proposed the structures, r²SCAN+rVV10 converged them, and any other method is a single point on those. For five abstractions of H from silanes and germane by H or Br atoms in the gas, whose measured activation energies are 0.03 to 0.22 eV, r²SCAN+rVV10 and HSE06-D3(BJ) gave no barrier, and CCSD(T) on r²SCAN+rVV10's paths was 67% too low, so all missed our mark. The highest step of one atom's removal didn't predict the measured activation energies of eight whole etches of Si and SiO₂, and missed our mark. Three of those, all by halogens or their atoms, had a stage for which no path to a stable product was found, and the other five were off by 0.8 eV on average (about 80%). RPBE has no dispersion term, so can put a state that dispersion binds, as it does a large adsorbed molecule, far too high. The methods' agreement is therefore also counted without it. A value “on a cluster” is a hybrid's on the slab, corrected to the named method on a cluster that is cut from it, and so isn't independent of that hybrid's."}, {"for": ["2, (*Si)SiF₃, bond to *Si (a back bond)"], "about": "Plane-wave PAW DFT on slabs in the DFT code, with no zero-point terms. A learned potential proposed the structures, r²SCAN+rVV10 converged them, and any other method is a single point on those. For five abstractions of H from silanes and germane by H or Br atoms in the gas, whose measured activation energies are 0.03 to 0.22 eV, r²SCAN+rVV10 and HSE06-D3(BJ) gave no barrier, and CCSD(T) on r²SCAN+rVV10's paths was 67% too low, so all missed our mark. The highest step of one atom's removal didn't predict the measured activation energies of eight whole etches of Si and SiO₂, and missed our mark. Three of those, all by halogens or their atoms, had a stage for which no path to a stable product was found, and the other five were off by 0.8 eV on average (about 80%). RPBE has no dispersion term, so can put a state that dispersion binds, as it does a large adsorbed molecule, far too high. The methods' agreement is therefore also counted without it."}], "members": [{"member": "0, (*Ge)(*GeF)(*Si)SiF, bond to *GeF (a dimer bond)", "note": "No saddle was found. Its own record lists a doubt. Its path was found by leading the etchant in along one line, and a free one may react elsewhere first.", "r²SCAN+rVV10": 0.0}, {"member": "1, (*Ge)(*Si)SiF₂, bond to *Ge (a back bond)", "note": "No saddle was found. Its own record lists a doubt. Its path was found by leading the etchant in along one line, and a free one may react elsewhere first.", "r²SCAN+rVV10": 0.0}, {"member": "2, (*Si)SiF₃, bond to *Si (a back bond)", "note": "No path was found. Earlier steps left its group in a pit, and the value includes the relief of any strain there. In r²SCAN+rVV10 a rough line to a product, with no converged saddle, rose by 0.09 eV, before any desorption. "}]}, {"quantity": "the reaction energy, in eV", "methods_and_checks": [{"for": ["0, (*Ge)(*GeF)(*Si)SiF, bond to *GeF (a dimer bond)", "1, (*Ge)(*Si)SiF₂, bond to *Ge (a back bond)"], "about": "Plane-wave PAW DFT on slabs in the DFT code, with no zero-point terms. A learned potential proposed the structures, r²SCAN+rVV10 converged them, and any other method is a single point on those. For five abstractions of H from silanes and germane by H or Br atoms in the gas, whose measured activation energies are 0.03 to 0.22 eV, r²SCAN+rVV10 and HSE06-D3(BJ) gave no barrier, and CCSD(T) on r²SCAN+rVV10's paths was 67% too low, so all missed our mark. The highest step of one atom's removal didn't predict the measured activation energies of eight whole etches of Si and SiO₂, and missed our mark. Three of those, all by halogens or their atoms, had a stage for which no path to a stable product was found, and the other five were off by 0.8 eV on average (about 80%). RPBE has no dispersion term, so can put a state that dispersion binds, as it does a large adsorbed molecule, far too high. The methods' agreement is therefore also counted without it. A value “on a cluster” is a hybrid's on the slab, corrected to the named method on a cluster that is cut from it, and so isn't independent of that hybrid's."}, {"for": ["2, (*Si)SiF₃, bond to *Si (a back bond)"], "about": "Plane-wave PAW DFT on slabs in the DFT code, with no zero-point terms. A learned potential proposed the structures, r²SCAN+rVV10 converged them, and any other method is a single point on those. For five abstractions of H from silanes and germane by H or Br atoms in the gas, whose measured activation energies are 0.03 to 0.22 eV, r²SCAN+rVV10 and HSE06-D3(BJ) gave no barrier, and CCSD(T) on r²SCAN+rVV10's paths was 67% too low, so all missed our mark. The highest step of one atom's removal didn't predict the measured activation energies of eight whole etches of Si and SiO₂, and missed our mark. Three of those, all by halogens or their atoms, had a stage for which no path to a stable product was found, and the other five were off by 0.8 eV on average (about 80%). RPBE has no dispersion term, so can put a state that dispersion binds, as it does a large adsorbed molecule, far too high. The methods' agreement is therefore also counted without it."}], "members": [{"member": "0, (*Ge)(*GeF)(*Si)SiF, bond to *GeF (a dimer bond)", "note": "Its own record lists a doubt.", "r²SCAN+rVV10": -1.93, "HSE06-D3(BJ)": -1.78, "rev-vdW-DF2": -2.05, "RPBE": -1.6, "ωB97M-V on a cluster": -1.95}, {"member": "1, (*Ge)(*Si)SiF₂, bond to *Ge (a back bond)", "note": "Its own record lists a doubt.", "r²SCAN+rVV10": -1.43, "CCSD(T) on a cluster": -1.35, "HSE06-D3(BJ)": -1.29, "RPBE": -1.34, "ωB97M-V on a cluster": -1.44}, {"member": "2, (*Si)SiF₃, bond to *Si (a back bond)", "note": "Its own record lists a doubt. Earlier steps left its group in a pit, and the value includes the relief of any strain there.", "r²SCAN+rVV10": -1.4, "HSE06-D3(BJ)": -1.45, "rev-vdW-DF2": -1.69, "RPBE": -2.45}]}]}